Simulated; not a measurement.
{"formula": "Ta2Ni2Au", "space_group": "P4/mbm", "property": "relaxed structure and formation energy", "method": {"name": "r²SCAN", "program": "our DFT code", "known_error": "On alloys and other crystals with few anions or none in our tests, it missed measured formation enthalpies by 0.05 eV per atom and volumes by 1.5% on average. Its competing phases and elements may have used any of our builds. Put on one zero, their energies agreed within 0.13 meV per atom in nine of ten, but about one magnetic run in fifty ended in another state."}, "notes": ["A learned potential took the relaxation's first steps, and DFT finished it. No distortion of lower symmetry was looked for, except any that an order of spins or orbitals brings, so the crystal may be unstable against one.", "The values with spin–orbit coupling rest on a further run, with no atom moved. All the others leave it out. In our tests on six compounds, our DFT code and VASP differed by 0.01 eV per atom on average in the coupling's effect on the formation energy.", "The hull is built from a list of measured and predicted phases of these elements, in the same method. Most of those were relaxed by a learned potential and then loosely by DFT, which in a few left the potential's cell as it was.", "In our tests the cohesive energies of 22 transition metals missed by 0.4 eV per atom on average, and a compound carries its elements' errors in proportion.", "The states at the Fermi level are averaged over about 0.1 eV.", "The formation energy is relative to bcc Ta, ferromagnetic fcc Ni and fcc Au.", "Our list of phases has no other structure of this formula, so none was compared."], "structure": {"cell": {"a": 6.745, "c": 3.225}, "sites": [["Ta", "4g", 0.1701, 0.6701, 0], ["Ni", "4h", 0.3736, 0.8736, 0.5], ["Au", "2b", 0, 0, 0.5]], "relaxed_in": "r²SCAN", "before_relaxation": {"source": "a calculated one from the Alexandria database", "space_group": "P4/mbm", "cell": {"a": 6.83, "c": 3.234}, "sites": [["Ta", "4g", 0.1696, 0.6696, 0], ["Ni", "4h", 0.3738, 0.8738, 0.5], ["Au", "2b", 0, 0, 0.5]]}}, "values": {"formation_energy_eV_per_atom": -0.201, "energy_above_hull_meV_per_atom": 58, "cohesive_energy_eV_per_atom": 5.93, "band_gap_eV": 0.0, "states_at_fermi_level_per_eV_per_atom": 0.84, "unenhanced_sommerfeld_coefficient_mJ_per_K2_per_mol_of_atoms": 1.98, "density_g_per_cm3": 15.31, "volume_Å3_per_atom": 14.67, "magnetic_order": "none", "formation_energy_with_spin_orbit_eV_per_atom": -0.221, "band_gap_with_spin_orbit_eV": 0.0, "states_at_fermi_level_with_spin_orbit_per_eV_per_atom": 0.83, "dimensions_of_bonding": 3, "is_polar": false, "nearest_neighbours_Å": {"Ni–Ni": 2.41, "Ta–Ni": 2.52, "Ni–Au": 2.66}, "neighbours": {"Ta": "6 Ni (2 at 2.52 and 4 at 2.59 Å), 4 Au at 2.98 Å and 3 Ta (2 at 3.22 and 1 at 3.24 Å)", "Ni": "1 Ni at 2.41 Å, 6 Ta (2 at 2.52 and 4 at 2.59 Å) and 2 Au at 2.66 Å", "Au": "4 Ni at 2.66 Å, 8 Ta at 2.98 Å and 2 Au at 3.22 Å"}, "lowest_mixture_of_other_formulas": [{"formula": "TaNi3", "space_group": "I4/mmm", "share_of_atoms": 0.533, "formation_energy_eV_per_atom": -0.341, "structure_is_from": "the Materials Project"}, {"formula": "Ta3Au2", "space_group": "I4/mmm", "share_of_atoms": 0.433, "formation_energy_eV_per_atom": -0.172, "structure_is_by_analogy": true}, {"formula": "TaAu4", "space_group": "I4/mmm", "share_of_atoms": 0.033, "formation_energy_eV_per_atom": -0.062, "structure_is_from": "Alexandria"}], "energy_above_that_mixture_meV_per_atom": 58}, "notes_on_the_results": {"notes": ["No lower state came from starting with parallel or opposed spins."]}, "run_times": {"relaxation_and_ground_state": ["The learned potential PET-OMat, first guess at the structure, which DFT may not use (10 atoms): 8 s on 4 vCPUs (Intel Xeon).", "Our DFT code, r²SCAN single point, 15 runs: from 13 s (10 atoms, 216 k-points, light settings) to 81 s (20 atoms, 108 k-points, spin-polarised, light settings) on 4 vCPUs (Intel Xeon), summing to 8.8 min.", "Our DFT code, r²SCAN single point (20 atoms, 108 k-points, spin-polarised, light settings): 18 s on 16 vCPUs (Intel Xeon).", "Our DFT code, r²SCAN relaxation (10 atoms, 252 k-points, 6 steps): 31 s on 4 vCPUs (Intel Xeon).", "Our DFT code, r²SCAN single point with band energies (10 atoms, 300 k-points, bands at 168 k-points): 13 s on 16 vCPUs (Intel Xeon).", "Our DFT code, r²SCAN single point with density of states (10 atoms, 225 k-points, 1,800-point k-mesh for the density of states): 13 s on 16 vCPUs (Intel Xeon).", "Our DFT code, r²SCAN+SOC single point with density of states (10 atoms, 225 k-points, 1,800-point k-mesh for the density of states): 68 s on 16 vCPUs (Intel Xeon).", "Together these used 68 vCPU-minutes."]}}